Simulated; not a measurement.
{"formula": "MnOF3", "space_group": "C2/c", "property": "Bader charges", "method": {"name": "r²SCAN+U+rVV10 (U = 1.7 eV on Mn), with Bader's analysis of the density", "program": "our DFT code", "known_error": "In our tests on over 100 crystals, our DFT code's and VASP's mean charges of an element differed by 0.01 e in the median, and by about 0.3 e at most, in perchlorates, where our DFT code's match a calculation with all the electrons."}, "notes": ["A Bader charge is not an oxidation state: in a salt it's usually smaller, and in an alloy it also counts how the atoms share the space.", "Our own script averages the atoms' charges, and gives any maximum of the density on a bond between two like atoms of a non-metal or metalloid to those atoms.", "The remaining notes are on the crystal's structure and ground state.", "In our tests on five chlorides and bromides, the gap in r²SCAN with a U was up to 1.5 eV too narrow. We have tested no fluoride, whose gap may be several eV too narrow.", "r²SCAN+U+rVV10 can choose the wrong magnetic order, or give one to a crystal that really has none."], "caution": "The crystal's structure or ground state is in some doubt; see the notes after the results.", "structure": {"cell": {"a": 7.679, "b": 12.746, "c": 5.547, "beta": 98.06}, "sites": [["Mn", "4e", 0, 0.1628, 0.25], ["Mn", "4e", 0, 0.8117, 0.25], ["O", "8f", 0.0745, 0.4903, 0.0435], ["F", "8f", 0.0656, 0.2783, 0.5179], ["F", "8f", 0.099, 0.0889, 0.5623], ["F", "8f", 0.1947, 0.1614, 0.103]], "relaxed_in": "r²SCAN+U+rVV10 (U = 1.7 eV on Mn)", "starting_structure": "a calculated one from the Alexandria database"}, "values": {"mean_charges_e": {"Mn": 2.01, "O": 0.01, "F": -0.67}, "mean_basin_volumes_Å3": {"Mn": 8.6, "O": 14.5, "F": 14.6}}, "ground_state": {"method": "r²SCAN+U+rVV10", "program": "our DFT code", "energy_above_hull_meV_per_atom": 152, "magnetic_order": "antiferromagnetic", "kind_of_order_is_decided_in_this_method": false}, "notes_on_the_results": {"notes": ["The remaining notes are on the crystal's structure and ground state.", "The crystal holds O₂ or O₃ units that are hardly reduced. They gain from oxygen's fitted energy without having reacted, so it looks more stable than it is.", "The magnetic order is undecided, since the lowest states are too close to rank with confidence."]}, "run_times": {"this_property": ["Our DFT code, r²SCAN+U+rVV10 single point with Bader charges (40 atoms, 80 k-points, spin-polarised): 82 s on 16 vCPUs (AMD EPYC)."]}}